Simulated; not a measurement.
{"formula": "MoGe2", "space_group": "Pnma", "property": "surface energy and work function", "of": {"face": "(0 0 1)", "termination": "Ge, with Ge at 0.78 Å and Mo at 1.12 Å beneath it as cut"}, "method": {"name": "r²SCAN on a slab", "program": "dft", "known_error": "In our r²SCAN tests, work functions were 0.2 eV too low on average and up to 0.7 (37 faces of 16 crystals), and five elements' mean surface energies within 21% of measurement; compounds' are untested."}, "notes": ["The surface stress is rough: in our test on one face of a metal, it went from 0.8 to 1.9 N/m with the mesh and the thickness.", "The cut breaks 27.3 Mo–Ge (2.61 to 2.85 Å) and 9.1 Ge–Ge (2.53 Å) bonds per nm², for the two new faces together.", "The slab is bare and stoichiometric. A learned potential (PET-OMat) chose its cut and starting positions, from which r²SCAN relaxed it. A reconstruction may have been missed, and no other thickness was tried."], "caution": "Some of these results are doubtful; see the notes after them.", "structure": {"cell": {"a": 6.349, "b": 3.462, "c": 8.575}, "sites": [["Mo", "4c", 0.2498, 0.25, 0.1711], ["Ge", "4c", 0.0633, 0.25, 0.8685], ["Ge", "4c", 0.1353, 0.25, 0.4597]], "relaxed_in": "r²SCAN", "starting_structure": "a measured one from the Crystallography Open Database", "slab": {"atoms": 24, "thickness_A": 17.2, "surface_cell": {"a": 3.46, "b": 6.35, "gamma": 90.0}}}, "values": {"surface_energy_J_per_m2": 1.7, "work_function_eV": 4.73, "tensile_surface_stress_averaged_over_directions_N_per_m": 4.3, "outer_atoms_move_out_from_slab_middle_A": {"Ge": -0.26}}, "ground_state": {"method": "r²SCAN", "program": "dft", "energy_above_hull_meV_per_atom": 0, "magnetic_order": "none"}, "notes_on_the_results": {"notes": ["Relaxing forms new Mo–Ge bonds of 2.71 Å in place of severed ones.", "It moves Ge atoms by up to 1.7 Å, so the values are of a face that has rearranged, and may no longer end as it was cut."]}, "run_times": {"this_property": ["The learned potential PET-OMat, screening and relaxations of candidate slabs, 3 runs (at most 112 atoms): from 29 s (1 face) to 2.9 min (14 faces) on 16 vCPUs (Intel Xeon), summing to 4.0 min.", "r²SCAN relaxation in a fixed cell, 3 runs (cell with vacuum): from 2.3 min (24 atoms, 66 k-points, 6 steps) to 3.7 min (36 atoms, 33 k-points, 5 steps) on 16 vCPUs (AMD EPYC), summing to 8.5 min.", "r²SCAN single point, 6 runs: from 18 s (12 atoms, 1,152 k-points) to 88 s (36 atoms, 64 k-points, cell with vacuum) on 16 vCPUs (AMD EPYC), summing to 4.2 min.", "Together these used 4.4 vCPU-hours.", "These runs were for 3 cuts of its faces together."]}}